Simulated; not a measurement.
{"formula": "SrCuSbTe3", "space_group": "P2_1/m", "property": "spin–orbit splittings at the band edges", "method": {"name": "r²SCAN with spin–orbit coupling", "program": "dft", "known_error": "In our tests on 11 semiconductors with no atom heavier than tellurium, r²SCAN's split-off energies were typically 5% under the measured ones (in Carrier and Wei, arXiv:cond-mat/0403409), while its gaps are usually too narrow, and its spin splittings have had only one test against measurement (Sakano et al., arXiv:1205.3005)."}, "notes": ["The bands, and so the gap, were made self-consistent with spin–orbit coupling, with no atom moved.", "The crystal has an inversion, which with time reversal keeps every level twofold, so no band's spins are split.", "Coordinates of k are in the reciprocal axes of the conventional cell.", "The remaining notes are on the crystal's structure and ground state.", "r²SCAN+rVV10 puts Cu's and Ag's filled d levels too high, so such a compound's gap is typically 0.6 to 1.1 eV too narrow, and can close.", "With spin–orbit coupling a gap in r²SCAN+rVV10 is usually too narrow, so it needn't be nearer the real one than the gap without."], "values": {"r²SCAN_gap_without_the_coupling_eV": 0.61, "r²SCAN_gap_with_the_coupling_eV": 0.45, "valence_top_at": "zone-boundary point k = (0, 0, 0.5)", "conduction_bottom_at": "zone-boundary point k = (0.5, 0, 0)", "valence_spin_splitting_meV": 0, "valence_spin_splitting_coefficient_α_eV_Å": 0, "conduction_spin_splitting_meV": 0, "conduction_spin_splitting_coefficient_α_eV_Å": 0}, "structure": {"cell": {"a": 9.194, "b": 4.318, "c": 9.451, "beta": 102.59}, "sites": [["Sr", "2e", 0.1722, 0.25, 0.2491], ["Cu", "2e", 0.0653, 0.25, 0.5685], ["Sb", "2e", 0.663, 0.25, 0.1492], ["Te", "2e", 0.1105, 0.25, 0.8706], ["Te", "2e", 0.5654, 0.25, 0.8215], ["Te", "2e", 0.7765, 0.25, 0.4783]], "relaxed_in": "r²SCAN+rVV10", "starting_structure": "a calculated one from the Alexandria database"}, "ground_state": {"method": "r²SCAN+rVV10", "program": "dft", "energy_above_hull_meV_per_atom": 60, "magnetic_order": "none"}, "notes_on_the_results": {"notes": ["Without the coupling, neither edge is a threefold level that lies clear of the other bands, so no split-off energy is given."]}, "run_times": {"this_property": ["r²SCAN single point, 2 runs (12 atoms): 8 s (24 k-points) and 21 s (100 k-points) on 4 vCPUs (AMD EPYC).", "r²SCAN single point with band energies, 2 runs (12 atoms, 72 k-points): 11 s (bands at 32 k-points) and 25 s (bands at 137 k-points) on 16 vCPUs (AMD EPYC).", "r²SCAN+SOC single point with band energies (12 atoms, 40 k-points, with a search for the band edges over many further k-points): 19 s on 16 vCPUs (AMD EPYC).", "Together these used 17 vCPU-minutes."]}}